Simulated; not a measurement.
{"formula": "EuHP4O12", "space_group": "P-1", "property": "relaxed structure and formation energy", "method": {"name": "r²SCAN", "program": "dft", "known_error": "On oxides and halides in our tests, it missed measured formation enthalpies by 0.07 eV per atom and volumes by 1% on average. Its competing phases and elements may have used one too. Put on one zero, their energies agreed within 0.13 meV per atom in nine of ten, but about one magnetic run in fifty ended in another state."}, "notes": ["The hull is built from a list of measured and predicted phases of these elements, in the same method. Most of those were relaxed by a learned potential and then loosely by DFT, which in a few left the potential's cell as it was.", "A label such as P1 counts that element's sites, in the structure's order.", "Our list of phases has no other structure of this formula, so none was compared.", "r²SCAN puts Eu's filled 4f levels too high, which narrows the gap of a compound of divalent Eu or closes it, and its volume can be 5% too small. It also binds trivalent Eu too weakly, by about 0.6 eV for each Eu atom beyond its usual error, in our test against measurement.", "Beside the open 4f shell of trivalent Ce, Eu or Yb, the gap in r²SCAN usually opens at the 4f levels, and was 4 to 8 times too narrow in our tests on five oxides.", "r²SCAN can choose the wrong magnetic order, or give one to a crystal that really has none."], "caution": "Some of these results are doubtful; see the notes after them.", "values": {"formation_energy_eV_per_atom": -2.397, "energy_above_hull_meV_per_atom": 0, "cohesive_energy_eV_per_atom": 5.29, "band_gap_eV": 0.81, "gap_is_direct": false, "least_direct_gap_eV": 0.84, "density_g_per_cm3": 3.36, "volume_Å3_per_atom": 12.86, "magnetic_order": "ferromagnetic", "kind_of_order_is_decided_in_this_method": false, "net_moment_μB_per_formula_unit": 6.0, "dimensions_of_bonding": 3, "is_polar": false, "nearest_neighbours_Å": {"H–O": 1.0, "P–O": 1.47, "Eu–O": 2.32}, "neighbours": {"Eu": "7 O at 2.32 to 2.45 Å", "H": "1 O at 1.00 Å, facing 1 O at 1.75 Å (O–H···O 161°)", "P1, P2, P3 and P4": "4 O at 1.47 to 1.62 Å", "O1, O2, O3, O6, O7, O8 and O9": "1 P at 1.47 to 1.49 Å and 1 Eu at 2.32 to 2.45 Å", "O4, O5, O11 and O12": "2 P at 1.56 to 1.62 Å (131 to 138° apart)", "O10": "1 H at 1.00 Å and 1 P at 1.55 Å"}, "lowest_mixture_of_other_formulas": [{"formula": "EuP3O9", "space_group": "C222_1", "share_of_atoms": 0.481, "formation_energy_eV_per_atom": -2.577, "structure_is_from": "the Materials Project"}, {"formula": "EuP5O14", "space_group": "P2_1/c", "share_of_atoms": 0.37, "formation_energy_eV_per_atom": -2.444, "structure_is_from": "the Materials Project"}, {"formula": "H3PO4", "space_group": "P2_1/c", "share_of_atoms": 0.148, "formation_energy_eV_per_atom": -1.61, "structure_is_from": "the Materials Project"}], "energy_above_that_mixture_meV_per_atom": -12}, "measured": ["Measured at an unlisted temperature: a = 7.108 Å, b = 8.852 Å, c = 8.855 Å, α = 98.93°, β = 107.26° and γ = 112.46° (Zhurnal Neorganicheskoi Khimii 48, 208, 2003; COD 1538456). The relaxed volume is 1.2% smaller. In the measured cell, the relaxed fractional coordinates put every atom but H within 0.06 Å of its measured place, and every H within 0.47 Å. A measured place of H is often rough, above all where it was found with X-rays, which hardly see H and put it too near the atom that it is bonded to.", "Measured: volume 13.01 Å³/atom (diffraction)."], "structure": {"cell": {"a": 7.187, "b": 8.881, "c": 8.571, "alpha": 99.23, "beta": 106.48, "gamma": 112.24}, "sites": [["Eu", "2i", 0.095, 0.2599, 0.2652], ["H", "2i", 0.4903, 0.75, 0.86], ["P", "2i", 0.0702, 0.6568, 0.3792], ["P", "2i", 0.2097, 0.8935, 0.187], ["P", "2i", 0.3859, 0.4184, 0.7131], ["P", "2i", 0.424, 0.1511, 0.8703], ["O", "2i", 0.0567, 0.7609, 0.0209], ["O", "2i", 0.096, 0.6965, 0.5617], ["O", "2i", 0.1644, 0.5497, 0.3135], ["O", "2i", 0.1621, 0.8373, 0.3437], ["O", "2i", 0.1817, 0.4288, 0.7436], ["O", "2i", 0.1932, 0.0262, 0.8012], ["O", "2i", 0.2346, 0.0699, 0.2108], ["O", "2i", 0.3194, 0.3033, 0.5403], ["O", "2i", 0.4413, 0.4025, 0.2319], ["O", "2i", 0.4462, 0.8125, 0.9383], ["O", "2i", 0.4495, 0.9056, 0.228], ["O", "2i", 0.4615, 0.3344, 0.8558]], "relaxed_in": "r²SCAN", "before_relaxation": {"source": "a measured one from the Crystallography Open Database", "space_group": "P-1", "cell": {"a": 7.108, "b": 8.852, "c": 8.855, "alpha": 98.93, "beta": 107.26, "gamma": 112.46}, "sites": [["Eu", "2i", 0.0939, 0.2602, 0.2651], ["H", "2i", 0.478, 0.798, 0.861], ["P", "2i", 0.0736, 0.6585, 0.3819], ["P", "2i", 0.2121, 0.8952, 0.1903], ["P", "2i", 0.3872, 0.418, 0.7145], ["P", "2i", 0.4262, 0.1531, 0.872], ["O", "2i", 0.053, 0.764, 0.022], ["O", "2i", 0.101, 0.699, 0.563], ["O", "2i", 0.167, 0.551, 0.319], ["O", "2i", 0.168, 0.839, 0.348], ["O", "2i", 0.182, 0.429, 0.743], ["O", "2i", 0.194, 0.029, 0.806], ["O", "2i", 0.244, 0.074, 0.215], ["O", "2i", 0.319, 0.301, 0.543], ["O", "2i", 0.435, 0.402, 0.231], ["O", "2i", 0.439, 0.813, 0.937], ["O", "2i", 0.452, 0.904, 0.231], ["O", "2i", 0.463, 0.334, 0.86]]}}, "notes_on_the_results": {"notes": ["DFT reaches this structure both by itself and after a learned potential has taken the relaxation's first steps. No distortion of lower symmetry was looked for, except any that an order of spins or orbitals brings, so the crystal may be unstable against one.", "The lowest orders that were compared lie within 1 meV per magnetic atom of each other, so in this method the crystal would order only below about 10 K, if at all, unless other pairs of spins couple more strongly.", "Through its 7 O, Eu shares corners with 7 P. Through their 4 O, P1 to P3 each share corners with 2 Eu and 2 P (P–O–P 131 to 138°). Through its 4 O, P4 shares corners with 1 Eu and 2 P (P–O–P 138°).", "The formation energy is relative to distorted bcc Eu (antiferromagnetic in r²SCAN), H₂ molecules, black P (measured enthalpies usually start from red P or else from white P, which lies higher) and O₂ molecules.", "The relaxed crystal is itself among the listed phases, and the Materials Project or the COD lists a sample in its space group.", "Its Eu has a moment of about 6 μB, which marks it as trivalent, or nearly so. The real trivalent ion has no moment in its ground state, since its orbital moment, which is left out here, cancels its spin. r²SCAN also puts its one empty majority-spin 4f level at or just above the Fermi level, which closes any real gap or makes it far too narrow.", "The magnetic order is undecided, since the lowest states are too close to rank with confidence.", "The band gap is indirect, from a point near k = (0, 0.33, −0.08) to the zone-boundary point k = (0.5, 0, 0). Both edges of the gap belong to the majority spin. The least direct gap within one spin lies at a point near k = (0.25, 0.2, −0.12). Here k is in the reciprocal axes of the conventional cell."]}, "run_times": {"relaxation_and_ground_state": ["The learned potential PET-OMat, first guess at the structure, which DFT may not use (36 atoms): 20 s on 4 vCPUs (Intel Xeon).", "r²SCAN single point, 26 runs (spin-polarised): from 17 s (36 atoms, 24 k-points) to 90 s (36 atoms, 96 k-points) on 16 vCPUs (AMD EPYC), summing to 15 min.", "r²SCAN relaxation, 2 runs (36 atoms, spin-polarised): 63 s (24 k-points, 11 steps) and 75 s (48 k-points, 9 steps) on 16 vCPUs (AMD EPYC).", "r²SCAN single point with band energies, 2 runs (36 atoms, 96 k-points, spin-polarised): 58 s (bands at 37 k-points) and 3.5 min (bands at 179 k-points) on 16 vCPUs.", "Together these used 5.8 vCPU-hours."]}}